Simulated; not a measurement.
{"formula": "BaRhPF", "space_group": "P4/nmm", "property": "Bader charges", "method": {"name": "r²SCAN, with Bader's analysis of the density", "program": "our DFT code", "known_error": "In our tests on over 100 crystals, our DFT code's and VASP's mean charges of an element differed by 0.01 e in the median, and by about 0.3 e at most, in perchlorates, where our DFT code's match a calculation with all the electrons."}, "notes": ["A Bader charge is not an oxidation state: in a salt it's usually smaller, and in an alloy it also counts how the atoms share the space.", "Our own script averages the atoms' charges, and gives any maximum of the density on a bond between two like atoms of a non-metal or metalloid to those atoms.", "Electrons between the atoms, as in an electride, count as an atom's unless the density has a maximum there."], "caution": "The crystal's structure or ground state is in some doubt; see the notes after the results.", "structure": {"origin_choice": 2, "cell": {"a": 4.093, "c": 9.363}, "sites": [["Ba", "2c", 0.25, 0.25, 0.3268], ["Rh", "2a", 0.75, 0.25, 0], ["P", "2c", 0.25, 0.25, 0.8744], ["F", "2b", 0.75, 0.25, 0.5]], "relaxed_in": "r²SCAN", "starting_structure": "a calculated one from the Alexandria database"}, "values": {"mean_charges_e": {"Ba": 1.54, "Rh": -0.19, "P": -0.5, "F": -0.85}, "mean_basin_volumes_Å3": {"Ba": 24.3, "Rh": 17.7, "P": 21.8, "F": 14.6}}, "ground_state": {"method": "r²SCAN", "program": "our DFT code", "energy_above_hull_meV_per_atom": 9, "magnetic_order": "ferromagnetic", "kind_of_order_is_decided_in_this_method": false}, "notes_on_the_results": {"notes": ["The remaining notes are on the crystal's structure and ground state.", "The magnetic order is undecided, since the lowest states are too close to rank with confidence. DFT often gives a metal weak moments that the real one lacks, so this one's may not be real."]}, "run_times": {"this_property": ["Our DFT code, r²SCAN single point with Bader charges (8 atoms, 576 k-points, spin-polarised): 52 s on 4 vCPUs (AMD EPYC)."]}}